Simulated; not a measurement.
{"formula": "NpIn3", "space_group": "Pm-3m", "property": "relaxed structure and formation energy", "method": {"name": "r²SCAN", "program": "dft", "known_error": "On compounds of Pa to Cm in our tests, with or without rVV10, it missed over 50 measured formation enthalpies by 0.07 to 0.08 eV per atom and 147 volumes by 2.2% on average."}, "notes": ["A learned potential took the relaxation's first steps, and DFT finished it. No distortion of lower symmetry was looked for, except any that an order of spins or orbitals brings, so the crystal may be unstable against one.", "The values with spin–orbit coupling rest on a further run, with no atom moved and the spins started along c. All the others leave it out. With Pa to Cm we haven't tested the coupling's effect on the formation energy, which can differ much between functionals.", "The hull is built from a list of measured and predicted phases of these elements, in the same method. Most of those were relaxed by a learned potential and then loosely by DFT, which in a few left the potential's cell as it was.", "In our tests the cohesive energies of Th to Cm missed by up to 1 eV per atom.", "The states at the Fermi level are averaged over about 0.1 eV.", "A partly filled 5f shell has several states in r²SCAN, and a calculation can end in one that is up to 0.1 eV per atom above the lowest, with another gap and another ranking of the magnetic orders. In our tests, r²SCAN's volumes for metals with moments on uranium, plutonium or americium ran from 6% too small to 15% too large.", "The moments on neptunium are the spins alone, without the orbital moment, which opposes the spin and is usually as large or larger. The real moments on neptunium, and their order, may be quite different, and in many such metals they vanish.", "Neptunium has no stable isotope, so this crystal is radioactive.", "DFT can miss strong correlation in the 5f bands of neptunium, so the real states at the Fermi level may be quite different.", "r²SCAN can give a metal moments that are too large, or that the real one lacks, and can choose the wrong order."], "caution": "Some of these results are doubtful; see the notes after them.", "values": {"formation_energy_eV_per_atom": -0.385, "energy_above_hull_meV_per_atom": 0, "cohesive_energy_eV_per_atom": 3.27, "band_gap_eV": 0.0, "states_at_fermi_level_per_eV_per_atom": 0.54, "unenhanced_sommerfeld_coefficient_mJ_per_K2_per_mol_of_atoms": 1.26, "density_g_per_cm3": 9.68, "volume_Å3_per_atom": 24.94, "magnetic_order": "antiferromagnetic", "kind_of_order_is_decided_in_this_method": false, "net_moment_μB_per_formula_unit": 0.0, "formation_energy_with_spin_orbit_eV_per_atom": -0.357, "band_gap_with_spin_orbit_eV": 0.0, "states_at_fermi_level_with_spin_orbit_per_eV_per_atom": 0.55, "dimensions_of_bonding": 3, "is_polar": false, "nearest_neighbours_Å": {"Np–In": 3.28}, "neighbours": {"Np": "12 In at 3.28 Å [cuboctahedron]", "In": "4 Np at 3.28 Å and 8 In at 3.28 Å [cuboctahedron]"}, "lowest_mixture_of_other_formulas": [{"formula": "NpIn4", "space_group": "Imma", "share_of_atoms": 0.714, "formation_energy_eV_per_atom": -0.296, "structure_is_by_analogy": true}, {"formula": "Np3In5", "space_group": "Cmcm", "share_of_atoms": 0.286, "formation_energy_eV_per_atom": -0.376, "structure_is_by_analogy": true}]}, "structure": {"cell": {"a": 4.638}, "sites": [["Np", "1a", 0, 0, 0], ["In", "3c", 0, 0.5, 0.5]], "relaxed_in": "r²SCAN", "before_relaxation": {"source": "a calculated one from the Materials Project", "space_group": "Pm-3m", "cell": {"a": 4.659}, "sites": [["Np", "1a", 0, 0, 0], ["In", "3c", 0, 0.5, 0.5]]}}, "notes_on_the_results": {"notes": ["The formation energy is relative to α-Np and tetragonal In.", "Learned potentials relaxed some other structures of this formula and put them higher, and DFT didn't calculate them. The nearest is in space group P6_3/mmc, and is estimated to lie about 65 meV per atom higher.", "The relaxed crystal is itself among the listed phases, one from the Materials Project, and the Materials Project or the COD lists a sample in its space group.", "Its orders lie further apart than couplings of spins could put them, mostly by their fillings of the 5f orbitals, so the order is in doubt."]}, "run_times": {"relaxation_and_ground_state": ["r²SCAN single point, 7 runs (spin-polarised): from 5 s (4 atoms, 5×5×5 k-mesh) to 43 s (8 atoms, 250 k-points, light settings) on 4 vCPUs, summing to 2.4 min.", "r²SCAN relaxation (4 atoms, 500 k-points, spin-polarised, 4 steps): 43 s on 4 vCPUs (Intel Xeon 6975P-C).", "r²SCAN relaxation (4 atoms, 2,000 k-points, spin-polarised, 4 steps): 24 s on 16 vCPUs (Intel Xeon).", "r²SCAN single point with band energies (8 atoms, 432 k-points, bands at 128 k-points, spin-polarised): 41 s on 4 vCPUs (AMD EPYC 9R45).", "r²SCAN single point with density of states (8 atoms, 175 k-points, 1,400-point k-mesh for the density of states, spin-polarised): 1.7 min on 4 vCPUs (AMD EPYC 7R43).", "r²SCAN+SOC single point with density of states (8 atoms, 175 k-points, 1,400-point k-mesh for the density of states): 11 min on 4 vCPUs (Intel Xeon 6975P-C).", "Together these used 73 vCPU-minutes."]}}